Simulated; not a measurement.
{"property": "capture of carriers at a defect's level", "host": "wurtzite ZnO", "formula": "ZnO", "space_group": "P6_3mc", "defect": "Pb on a site of Zn", "symbol": "Pb_Zn", "level": "(+1/0)", "series": ["Capture at the levels of Pb_Zn in wurtzite ZnO", "Capture at the (+1/0) level of Pb_Zn in wurtzite ZnO, alone and with a neighbouring defect", "Capture at the (+1/0) level of defects on a site of Zn in wurtzite ZnO", "Capture at the (+1/0) level of Pb on a cation's site, in several hosts"], "method": "Every value is calculated by DFT, and not measured, in our plane-wave PAW DFT code. Each is under its method's name: the screened hybrid HSE06; DD-r²SCAN, which is r²SCAN with a share of 1/ε∞ = 0.229 of unscreened exact exchange; the middle-range hybrid HISS; or plain r²SCAN, whose gap is too narrow. The cell has 140 sites, on r²SCAN's lattice, with one mean-value k-point and smooth cutoffs centred on 510 eV (HSE06 and HISS) and 540 eV (DD-r²SCAN and r²SCAN). Each charge's start came from a search of many sites, shapes and spins in r²SCAN and HSE06. HSE06 relaxed those starts. To find two states that a downhill path joins, one charge's structure is then given the other charge and relaxed. Each method relaxed both states at those spins, and followed each along the line through the minima, with closed shells kept unpolarised. Lower electronic states were searched for at both minima's structures, and not at the other points. The points take a looser SCF tolerance than the default, which moved a test's energy by under 0.2 meV. Where the carrier leaves its orbital on the defect, the difference of the two curves is extended as a straight line. Levels have Kumagai and Oba's correction (Phys. Rev. B 89, 195205), and count from that method's own band edges. The ions beyond the cell are added, as a second vibration that a point charge displaces, to the relaxation energies, Huang–Rhys factors, light, barriers and cross-sections. Cross-sections follow Alkauskas, Yan and Van de Walle (Phys. Rev. B 90, 075202), on each method's anharmonic curves. All take HSE06's electron–phonon coupling with the bands within 26 meV of the edge, uncorrected for the cell's charge, and a point charge's Sommerfeld factor at HSE06's harmonic mean mass. That analysis is by our own code. There is no spin–orbit coupling, dispersion term, vibrational entropy or narrowing of the gap by vibrations.", "lab_check": {"result": "This kind missed most of the marks that were set before it was compared with measurements. Only its levels passed. The figures are HSE06's, mostly for Si, Ge and GaN, and no gate oxide or silicon nitride was checked.", "levels": "Passed in HSE06 and DD-r²SCAN, and missed in the other two. 55 of 57 were found, and missed by 0.13 eV on average (10% of the gap), and by up to 0.67. DD-r²SCAN's missed by 0.13, HISS's by 0.18 and r²SCAN's by 0.28. Differences within a host missed by 0.14 eV, which is 90% of their mean size, though those over 0.2 eV had the right sign in 93% of pairs. The only three in oxides (Ga₂O₃ and ZnO) were all about 0.4 eV too shallow (34 to 71% of their depth). HSE06's gaps of GaN and AlN are 8% too narrow, and the other hybrids' 5 to 16% too wide. Oxides' gaps may be further off.", "relaxation_energies": "Missed. 20 were too large by 0.17 eV on average (53% of the measured mean), as an offset and not a factor, and the other hybrids' were larger still. In GaN about 0.07 eV of that comes from how the measured ones are defined. Changes within a host were good to 28%, and those over 0.1 eV had the right sign in 96% of pairs. Ten phonon energies were 37% too low, largely as they leave out the ions beyond the cell.", "light": "Missed. All 16 energies were too low, by 0.45 eV on average (17%; DD-r²SCAN's missed by 12% and HISS's by 11%) and by up to 1.3 in ZnO, though changes over 0.2 eV within a host all had the right sign. Ten widths in GaN were within 11% on average, but their order was unreliable.", "cross_sections": "Missed badly. 30 of 44 got a value. The 16 that release under three times their relaxation energy were off by a median factor of 10, and by up to 10⁵. The other 14 were off by a median factor of about 6,000, and by up to 10¹⁰ or more, nearly all too low, as were all 7 at attractive centres.", "barriers": "Missed. The cross-sections' own had a value for only 11, which missed by 0.02 eV on average, or as much as their size. Of the 16 classical barriers on the curves, 8 were under 0.1 eV, and the rest were 0.12 to 2.3 eV. So a high barrier or a small cross-section here doesn't show that the real capture is slow."}, "known_error": "A random sample, of 69 levels of 25 defects, was repeated in HSE06 in a cell about twice as large, at one k-point. In gaps over 2 eV the levels moved by 0.3% of the gap on average, the relaxation energies by 1.5% of their mean and the barriers by 5% of theirs. In narrower gaps those were 1.3%, 7% and 27%, the last mostly in a few cases. Cross-sections typically moved under twofold, but at worst by over 10⁵ (in Ge). By the later, fuller set of those repeats, about one in nine distances between the minima, and one in seven Huang–Rhys factors, moved by 10% or more. Searching 26 crossings in all coordinates changed their barriers by about 20% of their mean, and lowered 5 by over 0.1 eV. In a small cell, VASP's HSE06 repeated 172 sums of the two relaxation energies to 0.3% of their mean in the wider gaps, and to 0.5% in the narrower. In one more it ended in another electronic state, and was 55% higher. A barrier that rests on an extended curve is rough. Searching 47 defects again, with three times the random moves, found a state that was over 0.1 eV lower at 5 of their 154 stable charges (3%), all in oxides.", "definitions": "Q is the mass-weighted distance along the straight line from the higher charge's minimum (x = 0) to the lower's (x = 1). A charge's relaxation energy is its energy at the other's structure above its own minimum. Its phonon energy is from the cell's curvature along Q about that minimum, and its Huang–Rhys factor counts the phonons in its relaxation. A barrier on the curves is the least classical energy at which the two states meet, with the carrier at its band's edge. Tunnelling or a crossing off the line can make a real activation energy far lower, and a repulsive centre's field adds to it. Marcus's is (released − λ)²/4λ, for the mean relaxation energy λ, where the two are within twofold. A capture is inverted if it releases more than the final charge's relaxation energy. Light's energies are vertical ones, between the level and that band's edge. They're given where they lie in the gap and both charges keep the carrier on the defect, and don't show that it glows. A width is at half height, for a Gaussian. It takes one vibration along the line for all those in the cell, and so is narrower than they would give wherever soft and stiff ones both take part. A cross-section is for direct capture by many phonons alone, into one final structure, and is the coefficient over √(3kT/m), with the density-of-states mass. It leaves out capture through excited or hydrogen-like states, other vibrations, Auger capture and light, so a real one can be far larger. The carrier is taken to be in its band, though many oxides trap holes by themselves. A host's atom between the sites, with an empty site beside it, has sometimes just swung aside by about 1 Å, with its bonds whole. A small v is a vacancy.", "band_gap_eV": {"HSE06": 2.54, "DD-r²SCAN": 3.35, "HISS": 3.46, "r²SCAN": 1.26}, "level_above_valence_band_eV": {"HSE06": 1.5, "DD-r²SCAN": 1.89, "HISS": 1.96, "r²SCAN": 0.59}, "distance_between_the_minima_u½Å": {"HSE06": 1.89, "DD-r²SCAN": 1.92, "HISS": 1.85, "r²SCAN": 1.81}, "longest_move_of_an_atom_Å": {"HSE06": 0.22, "DD-r²SCAN": 0.23, "HISS": 0.23, "r²SCAN": 0.2}, "part_of_each_relaxation_energy_from_ions_beyond_the_cell_eV": 0.21, "states": [{"charge": 1, "net_spin_μB": 1, "structure_in_HSE06": "One Pb lies on a 4-fold site of Zn, with 4 O at 2.17 to 2.19 Å.", "relaxation_energy_eV": {"HSE06": 0.77, "DD-r²SCAN": 0.82, "HISS": 0.92, "r²SCAN": 0.61}, "phonon_energy_meV": {"HSE06": 38, "DD-r²SCAN": 39, "HISS": 44, "r²SCAN": 34}, "Huang_Rhys_factor": {"HSE06": 18.0, "DD-r²SCAN": 19.0, "HISS": 19.0, "r²SCAN": 15.0}}, {"charge": 0, "net_spin_μB": 0, "structure_in_HSE06": "One Pb lies on a 4-fold site of Zn, with 4 O at 2.29 to 2.35 Å.", "relaxation_energy_eV": {"HSE06": 0.72, "DD-r²SCAN": 0.78, "HISS": 0.89, "r²SCAN": 0.58}, "phonon_energy_meV": {"HSE06": 35, "DD-r²SCAN": 36, "HISS": 40, "r²SCAN": 31}, "Huang_Rhys_factor": {"HSE06": 18.0, "DD-r²SCAN": 19.0, "HISS": 20.0, "r²SCAN": 15.0}}], "electron_capture": {"reaction": "Pb_Zn(+1) + e⁻ → Pb_Zn(0)", "centre": "attractive", "energy_released_eV": {"HSE06": 1.05, "DD-r²SCAN": 1.46, "HISS": 1.5, "r²SCAN": 0.66}, "barrier_on_the_curves_eV": {"HSE06": 0.05, "r²SCAN": 0.0}, "Marcus's_barrier_eV": {"HSE06": 0.03, "DD-r²SCAN": 0.14, "HISS": 0.1, "r²SCAN": 0.0}, "emitted_light_eV": {"HSE06": 0.32, "DD-r²SCAN": 0.68, "HISS": 0.6, "r²SCAN": 0.08}, "its_width_at_0_K_eV": {"DD-r²SCAN": 0.43, "HISS": 0.47}, "absorbed_light_that_frees_the_carrier_eV": {"HSE06": 1.82, "DD-r²SCAN": 2.28, "HISS": 2.41}, "doubts_on_the_cross_section": "A value over 1.7e-13 cm² passes what s-wave scattering allows at 300 K, so it only shows that the capture is very fast.", "direct_multiphonon_cross_section_at_300_K_cm²": {"HSE06": 6.2e-13, "DD-r²SCAN": 2.5e-14, "HISS": 8.2e-14, "r²SCAN": 1.7e-12}, "its_range_among_the_hybrids_in_decades": 1.4, "in_HSE06": {"coupling_eV_per_u½Å": 0.2, "coupling_taken_at": "Pb_Zn(0)", "Sommerfeld_factor_at_300_K": 8.9, "coefficient_at_300_K_cm³_per_s": 1.5e-05, "cross_section_cm²": {"150 K": 9.8e-13, "450 K": 5e-13}, "its_activation_energy_near_300_K_eV": -0.01}}, "hole_capture": {"reaction": "Pb_Zn(0) + h⁺ → Pb_Zn(+1)", "centre": "neutral", "energy_released_eV": {"HSE06": 1.5, "DD-r²SCAN": 1.89, "HISS": 1.96, "r²SCAN": 0.59}, "barrier_on_the_curves_eV": {"r²SCAN": 0.0}, "Marcus's_barrier_eV": {"HSE06": 0.19, "DD-r²SCAN": 0.37, "HISS": 0.31, "r²SCAN": 0.0}, "emitted_light_eV": {"HSE06": 0.73, "DD-r²SCAN": 1.07, "HISS": 1.05}, "its_width_at_0_K_eV": {"HSE06": 0.43, "DD-r²SCAN": 0.44, "HISS": 0.48}, "absorbed_light_that_frees_the_carrier_eV": {"HSE06": 2.22, "DD-r²SCAN": 2.67, "HISS": 2.86, "r²SCAN": 1.18}, "doubts_on_the_cross_section": "The coupling along the line is very weak, as it is where symmetry forbids it, so other vibrations, or a band just past the edge, may carry the capture. With the coupling at Pb_Zn(0) instead, HSE06 gives 4.5e-21 cm².", "direct_multiphonon_cross_section_at_300_K_cm²": {"HSE06": 1.8e-19, "DD-r²SCAN": 1.9e-21, "HISS": 5.4e-21, "r²SCAN": 1.4e-17}, "its_range_among_the_hybrids_in_decades": 2.0, "in_HSE06": {"coupling_eV_per_u½Å": 0.0011, "coupling_taken_at": "Pb_Zn(+1)", "Sommerfeld_factor_at_300_K": 1.0, "coefficient_at_300_K_cm³_per_s": 1.6e-12, "cross_section_cm²": {"150 K": 8.7e-20, "450 K": 3.7e-19}, "its_activation_energy_near_300_K_eV": 0.04}}, "agreement_between_methods": {"the_level_lies": {"in the gap's upper half": "HSE06, DD-r²SCAN and HISS", "in the gap's lower half": "r²SCAN"}, "the_lower_barrier_on_the_curves_is": {"the electron's": "HSE06, DD-r²SCAN and HISS", "neither, within 0.05 eV or both too high": "r²SCAN"}, "the_electron's_capture_is": {"inverted": "HSE06, DD-r²SCAN, HISS and r²SCAN"}, "the_hole's_capture_is": {"inverted": "HSE06, DD-r²SCAN and HISS", "not inverted": "r²SCAN"}, "range_of_λ_among_the_hybrids_as_percent_of_its_mean": 19}, "atoms_in_HSE06": {"orbital_that_takes_the_carrier": "By Löwdin's projections at x = 0.5 and one k-point, which can make like atoms differ, it has 26% on Pb1 (mostly s), 14% on O4 (mostly p), 13% on O3 (mostly p), 13% on O2 (mostly p) and 13% on O1 (mostly p), and 4% on the half of the atoms that is furthest from the defect.", "bonds_and_near_distances_that_change_most_Å_from_+1_to_0": ["O4–Pb1 2.190 → 2.348", "O3–Pb1 2.173 → 2.295", "O1–Pb1 2.171 → 2.289", "O2–Pb1 2.172 → 2.289", "O3–Zn2 2.016 → 1.960", "Zn1–O1 2.015 → 1.960"], "columns": "atom | place at x = 0, in Å from the defect's middle | move to x = 1, in Å | moments at x = 0 and 1, in μB | Bader charges likewise", "nearest_atoms": ["Pb1 | 0.00 0.00 0.00 | 0.00 -0.01 0.06 | 0.21 0.00 | 1.65 1.36", "O1 | 1.78 1.04 -0.69 | 0.07 0.05 -0.04 | 0.15 0.00 | -1.23 -1.29", "O2 | -1.78 1.04 -0.69 | -0.07 0.04 -0.04 | 0.16 0.00 | -1.23 -1.30", "O3 | 0.00 -2.06 -0.69 | 0.00 -0.10 -0.05 | 0.16 0.00 | -1.23 -1.30", "O4 | 0.00 0.00 2.19 | 0.00 0.00 0.22 | 0.15 0.00 | -1.24 -1.31", "Zn1 | 1.67 0.97 -2.70 | -0.01 0.00 0.02 | 0.00 0.00 | 1.31 1.30", "Zn2 | 0.00 -1.92 -2.70 | 0.00 0.00 0.01 | 0.00 0.00 | 1.31 1.30"]}, "curves_in_HSE06": {"columns": "x | Q in u½Å | the cell's energy in eV above its own minimum, of Pb_Zn(+1) | of Pb_Zn(0). Brackets mark a point that the curve leaves out, as one charge's electrons are changing their state there or before it, and a dash one that wasn't obtained.", "points": ["-2.04 | -3.85 | 2.647 | –", "-1.47 | -2.78 | 1.380 | (2.655)", "-0.96 | -1.82 | 0.603 | (1.781)", "-0.48 | -0.91 | 0.149 | 1.082", "0.00 | 0.00 | 0.000 | 0.515", "0.25 | 0.47 | 0.038 | 0.293", "0.50 | 0.95 | 0.148 | 0.131", "0.75 | 1.42 | 0.326 | 0.033", "1.00 | 1.89 | 0.564 | 0.000", "1.52 | 2.87 | 1.221 | 0.136", "2.09 | 3.95 | 2.147 | 0.587", "2.70 | 5.12 | (2.998) | 1.383", "3.38 | 6.39 | – | 2.590"]}, "host_crystal": {"primitive_cell_Å": ["3.2354 0.0000 0.0000", "-1.6177 2.8020 0.0000", "0.0000 0.0000 5.2115"], "supercell_matrix": [[2, 4, -1], [1, -3, -1], [-4, -3, -1]], "nearest_image_Å": 12.4, "means_over_directions_in_r²SCAN": {"optical_permittivity": 4.36, "static_permittivity": 9.08, "mean_longitudinal_optical_phonon_meV": 70}, "masses_of_one_band_and_valley_in_HSE06": {"electron": {"density_of_states": 0.25, "harmonic_mean": 0.25}, "hole": {"density_of_states": 1.7, "harmonic_mean": 0.7}}}, "run_times": ["HSE06 relaxation and search for lower electronic states in our DFT code, 3 runs (140 atoms): 17 to 23 s each on one H100.", "HSE06 in our DFT code: both charges' relaxations, the points of both curves, and the searches for lower electronic states (140 atoms): 150 s on one H100.", "HSE06 relaxation of the perfect supercell, and band edges in the primitive cell, in our DFT code (140 atoms): 13 s on one H200.", "HSE06 electron–phonon couplings with the band edges in our DFT code (140 atoms): 111 s on one H100.", "DD-r²SCAN in our DFT code: both charges' relaxations, the points of both curves, and the searches for lower electronic states (140 atoms): 179 s on one H100.", "DD-r²SCAN relaxation of the perfect supercell, and band edges in the primitive cell, in our DFT code (140 atoms): 17 s on one H200.", "HISS in our DFT code: both charges' relaxations, the points of both curves, and the searches for lower electronic states (140 atoms): 181 s on one H100.", "HISS relaxation of the perfect supercell, and band edges in the primitive cell, in our DFT code (140 atoms): 26 s on one H200.", "r²SCAN in our DFT code: both charges' relaxations, the points of both curves, and the searches for lower electronic states (140 atoms): 641 s on 32 vCPUs (AMD EPYC 9755).", "r²SCAN relaxation of the perfect supercell, and band edges in the primitive cell, in our DFT code (140 atoms): 12 s on 32 vCPUs (AMD EPYC)."]}